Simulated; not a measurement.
{"formula": "CuIn2PSe2", "space_group": "I-4m2", "property": "orbital make-up of the electronic states", "method": {"name": "r²SCAN+rVV10, with Löwdin's projections of the states", "program": "our DFT code", "known_error": "In our tests on 61 crystals, our DFT code and VASP agreed within 0.05 eV on a centre and 1 point on a share nine times in ten, but another choice of orbitals often changes a share by 10 to 60% of itself, and typically moves a centre by 0.1 eV, or by 0.3 for an early metal's d and 0.7 for a metal's p."}, "notes": ["Our DFT code projects the states on free atoms' orbitals, made orthogonal by Löwdin's method, and our own script averages over energy, so counts and shares are approximate.", "A shell's centre is the mean energy of the middle 80% of its filled states, over all its element's atoms, and its marks are the means around their 10% and 90% points. Its count includes its share of the bonds, so a formally empty shell has one too.", "The shares of the highest filled and the lowest empty state are means over any states that are degenerate with them. Those within 0.3 eV can differ, since a flatter band nearby can outweigh that state.", "The rest of the states lies in shells that aren't named, such as most elements' outer s, or in no orbital, as between the atoms. At the lowest empty state it is so large that the named shells are a poor description. Most metals' empty p shells aren't projected on, so their neighbours' counts and shares take in part of that weight.", "These states are calculated without spin–orbit coupling, which would split In 5p and Se 4p.", "The remaining notes are on the crystal's structure and ground state.", "r²SCAN+rVV10 puts Cu's and Ag's filled d levels too high, so such a compound's gap is typically 0.6 to 1.1 eV too narrow, and can close."], "caution": "Some of these results are doubtful; see the notes after them.", "values": {"filled_shells": {"Cu 3d": {"electrons_per_atom": 9.8, "centre_eV": -1.7, "lower_mark_eV": -3.5, "upper_mark_eV": -0.7}, "In 5s": {"electrons_per_atom": 1.0, "centre_eV": -6.69, "lower_mark_eV": -12.3, "upper_mark_eV": -3.5}, "In 5p": {"electrons_per_atom": 1.6, "centre_eV": null, "lower_mark_eV": null, "upper_mark_eV": -1.9}, "P 3p": {"electrons_per_atom": 3.9, "centre_eV": -3.45, "lower_mark_eV": -6.4, "upper_mark_eV": -1.7}, "Se 4p": {"electrons_per_atom": 4.6, "centre_eV": -3.62, "lower_mark_eV": -5.8, "upper_mark_eV": -1.0}}, "shares_within_0.3_eV_of_the_valence_band_top_percent": {"Cu 3d": 48, "Se 4p": 39, "P 3p": 8, "In 5p": 3, "the rest": 3}, "shares_within_0.3_eV_of_the_conduction_band_bottom_percent": {"In 5s": 36, "Se 4p": 18, "Cu 3d": 7, "P 3p": 4, "In 5p": 3, "the rest": 32}, "shares_of_the_highest_filled_state_percent": {"Cu 3d": 44, "Se 4p": 44, "P 3p": 9, "In 5p": 1, "the rest": 2}, "shares_of_the_lowest_empty_state_percent": {"In 5s": 44, "Se 4p": 9, "Cu 3d": 2, "In 5p": 2, "the rest": 42}}, "structure": {"cell": {"a": 4.131, "c": 17.335}, "sites": [["Cu", "2a", 0, 0, 0], ["In", "4e", 0, 0, 0.3352], ["P", "2c", 0, 0.5, 0.25], ["Se", "4f", 0, 0.5, 0.5722]], "relaxed_in": "r²SCAN+rVV10", "starting_structure": "a calculated one, made by putting other elements into a structure from the Materials Project or the Crystallography Open Database and relaxing it with the learned potential PET-OMat"}, "ground_state": {"method": "r²SCAN+rVV10", "program": "our DFT code", "energy_above_hull_meV_per_atom": 12, "magnetic_order": "none"}, "notes_on_the_results": {"notes": ["Part of In 5p lies far down, among the s bands, which pull its lower mark down to −12.9 eV, and can pull its centre too, which comes out at −5.45 eV, so neither is given as a value.", "Energies are from the valence-band top, and states are counted down to −12 eV, or −17 for In 5s, In 5p, P 3p and Se 4p. A shell may have gaps between its marks, so its centre is a mean and needn't be a level. Weight in a distant band can pull a mark far out, and the centre too.", "At the conduction-band bottom the band is so light that few k-points lie near it, so the shares within 0.3 eV of it may be off by 10 points."]}, "run_times": {"this_property": ["Our DFT code, r²SCAN+rVV10 single point with density of states (6 atoms, 7×7×7 k-mesh, 14×14×14 k-mesh for the density of states): 21 s on 16 vCPUs (AMD EPYC)."]}}